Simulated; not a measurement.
{"formula": "Sr4Mg3Ga2", "space_group": "C2/m", "property": "optical response and colour of a metal", "method": {"name": "r²SCAN", "program": "dft", "known_error": "In our tests on 21 metals, its reflectance near 633 nm missed the measured one by 4 percentage points in the median, but by 19 to 28 in copper, TiN and AuAl₂, and in an earlier test by 38 in VN."}, "notes": ["The spectrum is that of independent particles, without local fields or spin–orbit coupling. The free electrons' damping isn't calculated, but taken as 0.1 eV. The transitions between bands are smeared by 0.1 eV, and their lifetimes, which would smooth peaks and dips, are left out.", "A reflectance is a flat surface's at normal incidence, and the colour is that of its mirror reflection in daylight. They and ε are means over polarisations. The film is free-standing and has that mean ε, and the sunlight is AM1.5G. The sphere is far smaller than the wavelength, and a value for a range is a mean over photon energy. The dip is the lowest clear local minimum from 390 to 750 nm, and its place is only rough.", "The lowest plasmon is taken as the first energy at which ε₁ rises through zero with an ε₂ under 2, or under 5 if that zero is sharp. The strongest peak of energy loss can lie far higher. Over 8 eV ε₁ often grazes zero, so the plasmon can be many eV wide, and another zero could have counted. Its energy hasn't been tested against measurement."], "structure": {"cell": {"a": 17.46, "b": 4.612, "c": 7.671, "beta": 107.01}, "sites": [["Sr", "4i", 0.2297, 0, 0.1909], ["Sr", "4i", 0.4218, 0, 0.6403], ["Mg", "2a", 0, 0, 0], ["Mg", "4i", 0.0906, 0, 0.7179], ["Ga", "4i", 0.3975, 0, 0.0514]], "relaxed_in": "r²SCAN", "starting_structure": "a calculated one from the Alexandria database"}, "values": {"unscreened_plasma_energy_of_free_electrons_eV": 2.3, "least_unscreened_plasma_energy_over_polarisations_eV": 2.0, "polarisation_of_plasmon_and_onset": "in the direction in which the crystal conducts best", "lowest_plasmon_eV": 9.88, "interband_onset_eV": null, "reflectance_percent": {"450 nm": 51, "550 nm": 60, "633 nm": 63, "650 nm": 63}, "permittivity_at_633_nm": {"ε1": -8.0, "ε2": 12}, "dip_in_reflectance": {"wavelength_nm": 440, "reflectance_percent": 49}, "interband_ε2": {"0.5 eV": 78, "0.75 eV": 54, "1 eV": 37, "1.25 eV": 27, "1.5 eV": 19, "2 eV": 11, "3 eV": 7.2, "5 eV": 2.7}, "plasmonic_quality_−ε1/ε2_at_633_nm": 0.67, "colour_CIELAB": {"L*": 82, "a*": -2, "b*": 7, "C*": 7}, "sunlight_absorbed_by_an_opaque_piece_percent": 36, "daylight_through_a_10_nm_film_percent": 38, "width_of_hyperbolic_range_eV": 0.0, "absorption_of_a_small_sphere_in_water_um2_per_um3": {"400 to 700 nm": 30, "700 to 1350 nm": 5.7}, "mean_interband_ε2_from_800_to_2500_nm": 40}, "ground_state": {"method": "r²SCAN", "program": "dft", "energy_above_hull_meV_per_atom": 78, "magnetic_order": "none"}, "notes_on_the_results": {"notes": ["The free electrons' plasma energy is 2.30 eV (2.8 along b, 2.0 at 15° from a and 2.0 at 32° from c). The plasmon is given for light polarised in the direction in which the crystal conducts best. With the transitions between bands, the lowest plasmon lies at 9.88 eV, where that polarisation's ε₁ rises through zero and ε₂, with the free electrons' part, is 0.28.", "For light polarised in the direction in which the crystal conducts best, the ε₂ of the transitions between bands is already over 1 at 0.3 eV, the lowest energy that is looked at, so no onset is given. A clear window, in which it stays under 1 just above the plasmon, is looked for only where the plasmon lies under 5 eV.", "At 633 nm, by axis, ε is −11 + 12i at 16° from c, −8.2 + 9.7i along b and −5.1 + 14i at 33° from a. Depending on the polarisation, the reflectance runs from 56 to 68%, a contrast of 11 points by the unrounded values.", "Between 0.5 and 5 eV, a small sphere of it in water absorbs with its most prominent peak at 4.52 eV, where its cross-section for each volume is 151 μm² per μm³ and ε is −2.5 + 2.5i for the polarisation that absorbs most. The sphere's plasmon needs ε₁ near −3.5 and a small ε₂.", "From 0.3 eV, the lowest energy that is looked at, to 1.01 eV, ε₁ is negative for one polarisation and positive for another. But to count as hyperbolic it has to be larger in size than ε₂ in both, and no such range is 0.05 eV wide. Within that stretch it comes nearest at 0.66 eV, where ε is −22 + 66i along b and 15 + 46i nearly perpendicular to the ab plane."]}, "run_times": {"this_property": ["r²SCAN single point with independent-particle optics (9 atoms, 225 k-points, 148 bands, k·p interpolation between the k-points): 50 s on 16 vCPUs (AMD EPYC)."]}}